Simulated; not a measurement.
{"formula": "BaGa2Sb2", "space_group": "Pnma", "property": "band gap", "method": {"name": "HSE06, without phonons or spin–orbit coupling", "program": "dft"}, "notes": ["HSE06's band edges were sought on its k-mesh, at points where the ground state's bands lie at or near their edges, and where its own levels pointed to a narrower gap. So a place that symmetry doesn't fix is usually taken from those bands, and is only rough.", "Coordinates of k are in the reciprocal axes of the conventional cell."], "caution": "Some of these results are doubtful; see the notes after them.", "values": {"band_gap_eV": 0.43, "gap_type": "indirect", "valence_top_at": "near k = (0.03, 0.08, 0.14)", "conduction_bottom_at": "Γ", "least_direct_gap_eV": 0.51, "least_direct_gap_at": "near k = (0, 0, 0.29)", "band_gap_with_spin_orbit_eV": null}, "measured": ["Measured: band gap 0.35 eV (orthorhombic, approximate)."], "structure": {"cell": {"a": 25.543, "b": 4.437, "c": 10.262}, "sites": [["Ba", "4c", 0.0382, 0.25, 0.2198], ["Ba", "4c", 0.2926, 0.25, 0.9492], ["Ga", "4c", 0.0349, 0.25, 0.6036], ["Ga", "4c", 0.0791, 0.25, 0.8214], ["Ga", "4c", 0.2848, 0.25, 0.2972], ["Ga", "4c", 0.3181, 0.25, 0.5314], ["Sb", "4c", 0.171, 0.25, 0.6995], ["Sb", "4c", 0.1857, 0.25, 0.1854], ["Sb", "4c", 0.4212, 0.25, 0.4725], ["Sb", "4c", 0.4302, 0.25, 0.9797]], "relaxed_in": "r²SCAN+rVV10", "starting_structure": "a measured one from the Crystallography Open Database"}, "ground_state": {"method": "r²SCAN+rVV10", "program": "dft", "energy_above_hull_meV_per_atom": 0, "band_gap_eV": 0.24, "band_gap_with_spin_orbit_eV": 0.22, "magnetic_order": "none"}, "notes_on_the_results": {"notes": ["At their nearest, the two edges' k-points lie 0.14 Å⁻¹ apart.", "HSE06 with spin–orbit coupling gave no result. By the plan of the DFT code, the quick way to the hybrid's levels with spin–orbit coupling needs more memory than this cell's run had here, and no run with more gave a result. Another build or program may need far less.", "Spin–orbit coupling, which is left out, may narrow this gap, or close or invert one so narrow.", "The remaining notes are on the crystal's structure and ground state.", "Learned potentials relaxed some other structures of this formula and put them higher, and DFT didn't calculate them, so one may still be lower.", "The ground state's band edges weren't searched for again with spin–orbit coupling, so its gap with that may be too wide."], "on_the_method": {"known_error": "In our tests on 27 semiconductors to which it gave under 1 eV, HSE06 missed the measured gap by 0.2 eV on average."}}, "run_times": {"this_property": ["HSE06 single point with band energies, 9 runs (40 atoms): from 85 s (8 k-points, bands at 4 k-points) to 3.1 min (8 k-points, bands at 10 k-points) on 32 vCPUs (AMD EPYC), summing to 20 min.", "The DFT code, check of an input that wasn't run, unfinished: 62 s on 32 vCPUs (Intel Xeon).", "r²SCAN single point (40 atoms, 15 k-points): 44 s on 4 vCPUs (AMD EPYC).", "r²SCAN single point (40 atoms, 36 k-points): 30 s on 16 vCPUs (AMD EPYC).", "r²SCAN single point with band energies, 4 runs (40 atoms, 20 k-points): from 34 s (bands at 8 k-points) to 64 s (bands at 35 k-points) on 16 vCPUs (AMD EPYC), summing to 3.6 min.", "r²SCAN+SOC single point with band energies (40 atoms, 18 k-points, with a search for the band edges over many further k-points): 2.4 min on 16 vCPUs (AMD EPYC).", "Together these used 13 vCPU-hours.", "Of these, the runs added for a study of the band edges with spin–orbit coupling (methods run: r²SCAN, r²SCAN+SOC) used 1.8 vCPU-hours.", "A calculation may also rest on runs that weren't added for it."]}}